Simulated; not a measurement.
{"fragment": "SiH3SiHSiH3", "formula": "Si3H7", "covered_by": "CH2CHCH2*, 4 in the cell, or 2.5 a nm²", "face": "IrSi(011)", "about": "Part of a network of reactions for the thermal atomic layer deposition of IrSi on itself. The slab was cut from the crystal at rev-vdW-DF2's lattice (a = 5.556, b = 3.295, c = 6.265 Å), and is 7.4 Å thick, with its lowest 50% of atoms held and Si outermost. In rev-vdW-DF2 it had the lowest surface energy, by only 1 to 3%, of 38 endings of 9 low-index faces that aren't polar, each in its smallest cell, at chemical potentials midway between those of the film's equilibria with its two neighbouring solids. In rev-vdW-DF2's tests of this slab with Cl, CO and an adatom, a finer k-mesh than the energies' moved an energy of adsorption by up to 0.03 eV (1.6%), and more held layers by 0.07 eV (4.1%), where the percentages are of those energies' mean size.", "method": "Plane-wave PAW DFT in our DFT code. rev-vdW-DF2 made the structures and vibrations, from starts that learned potentials proposed, and r²SCAN+rVV10, optB88-vdW and RPBE are single points on those structures. optB88-vdW is close kin to rev-vdW-DF2, so their agreement shows little. RPBE has no dispersion, so it binds large fragments too weakly, to the slab and to each other. A star marks what is adsorbed. Energies are electronic, with no zero-point energy unless they say so. PET-MAD ran with D3 dispersion. The slab is Ir48Si48, with its lowest 48 atoms held, in a cell of 1.57 nm² by 25 Å, with a dipole correction. Its k-mesh is 2×2 shifted for structures and 2×2 shifted for energies, which are extrapolated from a Gaussian smearing of 0.2 eV. Each energy had a search for lower electronic states. rev-vdW-DF2's also tested for a magnet, and the other methods have spin only where it found one. In a bond or a structure the slab's atoms are marked (s) and the layer's (l), and z is from the slab's highest atom under the layer alone. Atoms count as bonded within 1.22 times the sum of their covalent radii plus 0.1 Å, and hollows of different stacking aren't told apart. Wavenumbers are with the slab held still, so by the reduced mass the stretch of a bond to one of its atoms is too low, by up to about half where that atom is much the lighter. The layer is held still too, so the stretch of a heavy atom's bond to one of its light atoms can be several times too low. The layer's copies are spectators, and whatever the equation names is added to them. Every structure has that same count, which stay whole on the slab but are arranged anew, and its energy is taken against the layer alone, as its own search arranged it, which needn't be the lowest way. What is added can squeeze the spectators into the rest of a small cell, which can cost more than on a wide face at this coverage. Only a metal atom that is added, bare or in a complex, may bond to spectators, and not if one of its ligands is their like. Any other bond to one counts as another species, and so as another step. Whether such a layer would form, or last at a process's temperature, isn't tested here.", "the_layer_alone_in_rev-vdW-DF2": {"copies_by_their_bonds": {"C to 1 Ir; C to 1 Si (×2)": 4}}, "known_errors": ["Against 9 binding energies of H, O and small molecules on Ru, Rh and Ir, derived from measurements, the mean absolute error was 0.33 eV (29% of the mean size) in rev-vdW-DF2, 0.49 (43%) in r²SCAN+rVV10, 0.33 (29%) in optB88-vdW and 0.29 (25%) in RPBE. In rev-vdW-DF2, all of them were too strong. RPBE's error is mostly that of NH₃ and two alkanes, which it binds too weakly or not at all. In rev-vdW-DF2, 7 differences between them of over 0.2 eV (0.61 on average) were 25% off, and 100% had the right sign. So rev-vdW-DF2 missed our pass mark (0.2 eV and 25%, with differences under 50% off and 85% right in sign). Trends between faces are barely tested. No measured case had a halogen, a precursor or a large ligand, or was on Mo or a compound.", "That check is of clean faces. Among spectators only two values were checked, water's binding among O on Ru and CO's barrier to burning among O on Rh (with 0.44 of a layer, against the measured 0.5), and the mean absolute error was 0.18 eV (20% of the mean size) in rev-vdW-DF2, 0.33 (37%) in r²SCAN+rVV10, 0.18 (21%) in optB88-vdW and 0.27 (30%) in RPBE. These are too few for a pass.", "A lower arrangement may exist. A fragment that is no step's reactant has seldom had such a start.", "Of 161 random states and tops on covered faces, a search twice as long from another seed found one lower by over 0.1 eV for 29 (18%), by 1.12 eV at most, and only a higher one for 25. It found one for 1 of the 2 that had none.", "In 14 random cases with no spin in the narrower cells, VASP's r²SCAN+rVV10 gave the saddles' heights over their two ends within 0.008 eV of this program's on average (1.0% of their mean size), and 0.04 eV at worst."], "search": "The learned potential PET-MAD relaxed 64 starts, and then 32 changes to the lowest. Some were set aside, as it broke up (11 starts); it bonded to a spectator (1 start). Another learned potential relaxed the lowest again. DFT relaxed 5 of the proposed structures.", "reaction": "3 SiH4(g) → SiH3SiHSiH3* + 2.5 H2(g)", "its_energy_eV": {"clean": {"rev-vdW-DF2": -2.16, "r²SCAN+rVV10": -2.48, "optB88-vdW": -1.96, "RPBE": -1.03}}, "in_rev-vdW-DF2": {"bonded": "Si to 2 Ir; Si to 1 Ir and 1 Si; H to 1 Si", "bonded_on_the_clean_face": "Si to 1 Ir and 1 Si; H to 1 Si; Si to 2 Ir and 1 Si", "bonds_to_the_slab_Å": {"Si5–Ir(s)": [2.34, 2.43], "Si7–Ir(s)": [2.4], "Si7–Si(s)": [2.51], "H10–Si(s)": [1.7]}, "own_bonds_Å": {"Si1–H2": 1.5, "Si1–H3": 1.5, "Si1–H4": 1.5, "Si1–Si5": 2.37, "Si5–H6": 1.51, "Si5–Si7": 2.73, "Si7–H8": 1.5, "Si7–H9": 1.5, "Si7–H10": 1.67}, "bader_charge_e": 0.57, "bader_charges_e": {"Si1": 1.86, "Si5": 1.33, "Si7": 1.93}, "work_function_eV": {"the_layer_alone": 4.29, "with_it": 4.3}, "wavenumbers_cm-1": "66 97 115 124 177 212 257 300 314 439 454 469 479 512 562 602 726 789 830 880 899 906 1223 1398 2062 2075 2094 2129 2132 2141", "to_the_nearest_spectators_Å": ["H3–H(l) 2.27", "H2–H(l) 2.47", "H8–H(l) 2.48"]}, "doubts": ["Some of these results are doubtful; see the notes after them."], "notes_on_the_results": {"doubts": ["In rev-vdW-DF2 1 of 4 starts of SiH3SiHSiH3* on the clean face didn't stay as they were. The lowest of those became SiH3SiHSiH2* + H*, 0.59 eV above the given state, which may be short-lived."]}, "run_times": ["a search for a fragment's layers with the learned potential PET-MAD (208 atoms): 10,047 s on 16 vCPUs (AMD EPYC).", "anneals by molecular dynamics, and relaxations with a learned potential, and not DFT (128 atoms): 137 s on one shared H100.", "relaxations with a learned potential, and not DFT, 2 runs (128 to 138 atoms): 2 to 4 s each on one shared H100.", "rev-vdW-DF2 relaxation of a slab in our DFT code, 10 runs (128 to 138 atoms): 119 to 1,329 s each on 16 vCPUs (AMD EPYC, Intel Xeon).", "rev-vdW-DF2 single point on a slab in our DFT code, with a search for lower electronic states, 3 runs (128 to 138 atoms): 147 to 431 s each on 16 vCPUs (AMD EPYC, Intel Xeon).", "a search for a fragment's poses with the learned potential PET-MAD (106 atoms): 420 s on 16 vCPUs (AMD EPYC).", "a search for a fragment's poses among spectators with the learned potential PET-MAD (138 atoms): 588 s on 16 vCPUs (AMD EPYC).", "r²SCAN+rVV10 single point on a slab in our DFT code, with a search for lower electronic states, 2 runs (128 to 138 atoms): 152 to 257 s each on 16 vCPUs (AMD EPYC).", "optB88-vdW single point on a slab in our DFT code, with a search for lower electronic states, 2 runs (128 to 138 atoms): 44 to 58 s each on 16 vCPUs (AMD EPYC).", "RPBE single point on a slab in our DFT code, with a search for lower electronic states, 2 runs (128 to 138 atoms): 29 to 38 s each on 16 vCPUs (AMD EPYC).", "rev-vdW-DF2 force constants of an adsorbate by finite differences in our DFT code, 2 runs (138 atoms): 498 to 536 s each on 16 vCPUs (AMD EPYC)."]}